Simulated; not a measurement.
{"material": "amorphous SiO₂/largely crystalline HfO₂ with an oxide layer of 50% Mg and 50% Nb", "family": "dipole layers between amorphous silica and largely crystalline hafnia", "design": {"dopant": "Nb", "codopant": "Mg", "share": 50}, "added_cations_1e14_per_cm2": {"Mg": 3.63, "Nb": 3.63}, "method": "Learned potentials made this structure. NEP89 quenched the two films, and PET-MAD relaxed them, and then, with every mass set to 25 u, melted the middle of the stack at 5000 K, held it at 3200 K for 4.5 ps, cooled it to 1400 K in 9 ps and then to 100 K, and relaxed it. r²SCAN at 500 eV (PAW, Γ point, dipole correction) then relaxed it for up to 12 steps, towards 0.12 eV/Å. Atoms tagged 0 stayed where the potentials put them, and those tagged 2 moved as one body. The undoped stacks' and crystalline oxides' values were calculated beforehand in the DFT code, with the same PAW files. A threshold shift is the vacuum step of a blank, which is the same stack with a layer of HfO₂, less this stack's.", "check_against_measurements": "This method missed its check: for six elements, differences between mean shifts were 0.32 V off, where 0.25 was allowed and predicting no change gives 0.44. That supports a large change's direction, and not its size. The other quantities are unchecked. No measured shift was compared for Nb.", "limits": "There is no silicon channel, gate metal or fixed charge, and the layer was put at the interface by hand. The potentials have no explicit long-range electrostatics. PET-MAD's energies favour large dipoles more than r²SCAN's do, so it probably exaggerates differences between layers. The slab's free faces can set its gap. The melt's height is fixed by an assumed volume for each oxide, which the added thickness mostly repeats.", "note": "This is one small glass. Its step scatters from glass to glass by 0.6 to 1.2 V, depending on the layer, so only the mean of many is a prediction. A state's shares are as the DFT code divides it among the atoms, and another division would give other shares.", "zero_of_the_shifts": "The blank only adds HfO₂ to HfO₂, which should shift nothing, yet its vacuum step lies 0.26 ± 0.05 V from that of the stack with no layer, for an unknown cause. So the zero of these shifts is unsure by about that much, and those from the blank were mostly more negative than the measured ones. This layer's mean shift is negative from the blank and positive from the stack with no layer, so the calculation doesn't show which way it moves a threshold.", "threshold_shift_of_all_cells_V": {"mean": -0.062, "standard_error": 0.082, "cells": 128, "mean_from_the_stack_with_no_layer": 0.203}, "r2SCAN": {"vacuum_step_hafnia_less_silica_eV": -1.064, "slab_gap_eV": 3.049, "highest_filled_state_shares": {"Si": 0.0, "O": 0.96, "Hf": 0.04, "Mg": 0.0, "Nb": 0.0}, "lowest_empty_state_shares": {"Si": 0.0, "O": 0.34, "Hf": 0.06, "Mg": 0.0, "Nb": 0.61}, "threshold_shift_V": -0.802, "largest_force_left_eV_per_angstrom": 0.086, "dopants": {"Mg": {"effective_coordination_number": 4.48, "oxygen_bond_angstrom": 2.032, "share_of_its_oxygens_on_Si": 0.4, "share_of_its_oxygens_on_Hf": 0.6}, "Nb": {"effective_coordination_number": 4.68, "oxygen_bond_angstrom": 1.917, "share_of_its_oxygens_on_Si": 0.18, "share_of_its_oxygens_on_Hf": 0.71}}, "Si_O_Si_bridges": 42, "oxygens_on_one_Si": 12, "O_O_bonds": 0}, "structure_from_the_learned_potentials": {"cell_angstrom": [10.5, 10.5, 29.0], "elements": "Si O O O O Si O Si O O O O O O O O Si O O O O Si Si O Si Si Si Si O O O O O O O O O Si O O O Si Si O O O Si O Si Si Si Si O O Si O O O O O O O Si Si O O Si Si O Si O O O O O O O Hf O O O O O O Hf Hf Hf Hf Hf Hf Hf O O Hf Hf Hf Hf Hf Hf Hf Hf Hf Hf O O O O O Hf O O O Hf O O Hf O O O O O O O O O O O O O Hf O O Hf O O O O O Hf O O O O O Mg Mg O O O Nb Nb O O Nb O Mg O O O Nb O O O O O Mg", "tags": "0000011001100101111111111000100010000001101111100111010010010100111111102211121211121211122221211111122122122111212211122212221222112222111221121111111111111111111111", "positions_angstrom": [[9.438, 1.567, 7.363], [3.667, 6.087, 7.522], [10.252, 8.343, 5.742], [7.912, 2.169, 7.516], [0.241, 3.894, 8.644], [10.439, 7.847, 12.171], [1.46, 7.229, 12.362], [0.986, 3.529, 7.271], [6.335, 0.138, 7.277], [6.717, 5.916, 11.796], [3.234, 1.762, 10.208], [3.45, 8.221, 9.046], [4.907, 9.695, 5.386], [0.693, 1.8, 10.975], [9.073, 8.654, 8.242], [1.576, 6.068, 17.144], [1.748, 5.682, 11.953], [5.022, 3.255, 11.228], [3.338, 5.292, 11.861], [5.126, 0.526, 11.405], [10.001, 9.063, 13.134], [6.267, 7.156, 10.836], [8.086, 1.91, 12.355], [9.407, 6.708, 12.713], [10.189, 4.954, 9.708], [6.342, 1.71, 7.632], [2.511, 9.424, 8.456], [1.383, 8.343, 5.946], [1.167, 4.625, 13.057], [2.467, 2.821, 7.393], [5.47, 8.047, 7.326], [5.261, 2.635, 6.816], [7.028, 8.673, 13.743], [9.355, 0.16, 6.582], [1.267, 4.969, 6.596], [10.402, 2.577, 6.507], [9.43, 6.233, 8.982], [3.481, 10.419, 5.797], [10.253, 1.352, 8.757], [1.842, 10.185, 9.697], [5.386, 6.599, 9.57], [2.72, 5.62, 6.276], [4.276, 4.063, 12.397], [9.378, 3.751, 10.474], [5.796, 1.838, 9.172], [4.58, 10.317, 14.252], [1.231, 4.639, 16.498], [7.583, 8.795, 5.997], [6.082, 9.27, 6.462], [4.835, 1.816, 10.464], [2.03, 0.856, 10.815], [9.073, 7.727, 9.534], [2.229, 6.995, 5.512], [8.471, 1.472, 10.809], [9.071, 9.065, 6.653], [2.196, 9.582, 5.227], [3.078, 1.319, 16.144], [1.453, 8.596, 7.552], [3.56, 4.339, 5.609], [7.69, 5.503, 14.29], [3.37, 10.364, 7.438], [10.198, 8.196, 10.598], [4.518, 7.212, 8.335], [3.714, 2.834, 6.296], [7.624, 7.795, 10.223], [0.951, 5.477, 10.566], [1.96, 3.572, 13.994], [6.915, 4.842, 13.008], [8.894, 2.976, 17.769], [9.824, 2.154, 10.175], [2.144, 0.31, 12.327], [3.457, 1.497, 5.366], [0.274, 9.843, 21.746], [3.778, 2.069, 21.955], [5.749, 2.063, 16.376], [1.324, 10.14, 14.984], [7.066, 1.312, 18.852], [7.277, 0.597, 23.335], [5.405, 3.396, 20.148], [7.273, 9.842, 21.748], [5.513, 8.348, 11.656], [8.114, 6.765, 16.299], [2.0, 3.06, 19.946], [5.525, 7.003, 23.766], [7.207, 3.292, 19.331], [3.776, 0.595, 23.334], [7.689, 1.355, 16.75], [8.291, 4.647, 16.35], [1.079, 6.897, 18.862], [2.025, 8.434, 22.231], [9.026, 3.187, 22.251], [9.024, 4.561, 23.72], [2.027, 1.747, 23.77], [7.423, 9.898, 19.588], [5.526, 8.433, 22.231], [0.31, 10.062, 19.572], [2.661, 1.87, 18.036], [8.508, 7.56, 14.271], [4.848, 0.301, 16.361], [3.613, 4.488, 19.699], [3.686, 9.647, 19.588], [7.275, 5.853, 23.345], [3.775, 5.854, 23.345], [6.79, 4.455, 17.747], [9.025, 7.002, 23.766], [5.524, 9.808, 23.698], [4.103, 8.617, 17.723], [2.023, 4.561, 23.72], [5.526, 3.185, 22.252], [2.093, 5.716, 19.915], [9.583, 8.555, 15.796], [2.168, 0.488, 19.66], [0.275, 5.853, 23.344], [0.436, 8.722, 17.896], [3.773, 4.593, 21.766], [0.276, 0.597, 23.334], [7.926, 3.009, 15.395], [4.759, 6.172, 19.24], [7.079, 8.076, 18.328], [0.274, 4.595, 21.764], [5.525, 4.562, 23.719], [7.276, 4.595, 21.765], [1.962, 8.477, 19.997], [0.276, 2.072, 21.955], [9.028, 9.806, 23.699], [2.024, 7.003, 23.764], [5.581, 9.091, 20.08], [3.776, 7.317, 21.949], [0.274, 7.316, 21.947], [9.026, 8.432, 22.231], [9.607, 1.076, 19.879], [8.784, 10.006, 17.891], [2.027, 3.186, 22.251], [9.026, 1.745, 23.773], [7.275, 7.316, 21.948], [7.277, 2.071, 21.956], [10.26, 4.561, 15.75], [7.08, 0.789, 12.988], [10.42, 2.744, 19.195], [5.528, 1.746, 23.773], [2.026, 9.808, 23.699], [5.112, 6.085, 16.457], [9.095, 8.769, 20.062], [3.771, 9.842, 21.746], [5.095, 4.003, 16.564], [2.782, 0.852, 14.147], [0.712, 0.877, 17.776], [4.312, 0.626, 18.35], [9.631, 6.471, 18.504], [5.807, 9.89, 12.836], [0.144, 10.162, 16.322], [1.175, 2.231, 14.315], [6.7, 10.158, 16.375], [5.332, 7.177, 17.854], [5.365, 4.556, 13.498], [0.291, 0.372, 13.15], [2.386, 4.338, 15.374], [8.986, 3.657, 20.18], [7.515, 3.427, 12.517], [8.885, 7.962, 17.607], [9.461, 1.786, 13.127], [1.13, 3.413, 17.561], [3.775, 3.57, 17.918], [3.319, 3.032, 13.255], [9.413, 0.886, 15.668], [9.806, 2.666, 14.77]]}, "structure_after_r2SCAN": {"cell_angstrom": [10.5, 10.5, 29.0], "elements": "Si O O O O Si O Si O O O O O O O O Si O O O O Si Si O Si Si Si Si O O O O O O O O O Si O O O Si Si O O O Si O Si Si Si Si O O Si O O O O O O O Si Si O O Si Si O Si O O O O O O O Hf O O O O O O Hf Hf Hf Hf Hf Hf Hf O O Hf Hf Hf Hf Hf Hf Hf Hf Hf Hf O O O O O Hf O O O Hf O O Hf O O O O O O O O O O O O O Hf O O Hf O O O O O Hf O O O O O Mg Mg O O O Nb Nb O O Nb O Mg O O O Nb O O O O O Mg", "tags": "0000011001100101111111111000100010000001101111100111010010010100111111102211121211121211122221211111122122122111212211122212221222112222111221121111111111111111111111", "positions_angstrom": [[9.438, 1.567, 7.363], [3.667, 6.087, 7.522], [10.252, 8.343, 5.742], [7.912, 2.169, 7.516], [0.241, 3.894, 8.644], [10.539, 7.804, 12.136], [1.566, 7.201, 12.303], [0.986, 3.529, 7.271], [6.335, 0.138, 7.277], [6.773, 5.892, 11.741], [3.274, 1.793, 10.208], [3.45, 8.221, 9.046], [4.907, 9.695, 5.386], [0.741, 1.838, 10.945], [9.073, 8.654, 8.242], [1.789, 6.203, 16.98], [1.85, 5.658, 11.874], [5.144, 3.196, 11.238], [3.438, 5.247, 11.784], [5.136, 0.454, 11.348], [10.118, 9.019, 13.116], [6.303, 7.151, 10.822], [8.127, 1.927, 12.334], [9.51, 6.679, 12.698], [10.22, 4.972, 9.705], [6.342, 1.71, 7.632], [2.511, 9.424, 8.456], [1.383, 8.343, 5.946], [1.263, 4.592, 12.959], [2.467, 2.821, 7.393], [5.47, 8.047, 7.326], [5.261, 2.635, 6.816], [7.164, 8.732, 13.698], [9.355, 0.16, 6.582], [1.267, 4.969, 6.596], [10.402, 2.577, 6.507], [9.43, 6.233, 8.982], [3.481, 10.419, 5.797], [10.253, 1.352, 8.757], [1.857, 10.21, 9.685], [5.412, 6.611, 9.558], [2.72, 5.62, 6.276], [4.38, 4.039, 12.366], [9.436, 3.784, 10.51], [5.818, 1.823, 9.164], [4.663, 10.295, 14.222], [1.393, 4.759, 16.39], [7.583, 8.795, 5.997], [6.082, 9.27, 6.462], [4.875, 1.782, 10.459], [2.065, 0.882, 10.796], [9.098, 7.731, 9.535], [2.229, 6.995, 5.512], [8.495, 1.512, 10.781], [9.071, 9.065, 6.653], [2.196, 9.582, 5.227], [3.22, 1.381, 16.083], [1.453, 8.596, 7.552], [3.56, 4.339, 5.609], [7.754, 5.578, 14.267], [3.37, 10.364, 7.438], [10.252, 8.179, 10.577], [4.518, 7.212, 8.335], [3.714, 2.834, 6.296], [7.658, 7.825, 10.244], [1.035, 5.486, 10.491], [2.064, 3.577, 13.929], [6.999, 4.877, 12.996], [9.066, 3.092, 17.707], [9.859, 2.186, 10.166], [2.189, 0.324, 12.3], [3.457, 1.497, 5.366], [0.494, 10.018, 21.682], [3.998, 2.244, 21.89], [5.892, 2.128, 16.275], [1.428, 10.18, 14.933], [7.25, 1.443, 18.797], [7.497, 0.772, 23.271], [5.62, 3.545, 20.089], [7.493, 10.018, 21.684], [5.542, 8.304, 11.687], [8.274, 6.855, 16.269], [2.22, 3.195, 19.882], [5.745, 7.179, 23.702], [7.414, 3.425, 19.273], [3.996, 0.771, 23.27], [7.82, 1.458, 16.694], [8.451, 4.742, 16.281], [1.36, 7.041, 18.711], [2.245, 8.61, 22.167], [9.246, 3.363, 22.186], [9.244, 4.737, 23.656], [2.246, 1.922, 23.706], [7.619, 10.033, 19.528], [5.745, 8.609, 22.166], [0.51, 10.206, 19.531], [2.849, 1.99, 17.967], [8.643, 7.629, 14.244], [4.992, 0.362, 16.304], [3.827, 4.603, 19.62], [3.894, 9.789, 19.523], [7.494, 6.029, 23.281], [3.994, 6.029, 23.28], [6.955, 4.551, 17.673], [9.244, 7.178, 23.702], [5.744, 9.983, 23.633], [4.287, 8.73, 17.656], [2.243, 4.737, 23.655], [5.746, 3.361, 22.187], [2.304, 5.841, 19.791], [9.698, 8.683, 15.765], [2.365, 0.62, 19.59], [0.495, 6.028, 23.28], [0.622, 8.873, 17.831], [3.993, 4.769, 21.701], [0.496, 0.772, 23.27], [8.063, 3.103, 15.335], [4.948, 6.298, 19.125], [7.285, 8.177, 18.285], [0.494, 4.77, 21.7], [5.745, 4.737, 23.655], [7.496, 4.771, 21.7], [2.185, 8.613, 19.917], [0.495, 2.247, 21.891], [9.248, 9.982, 23.634], [2.244, 7.178, 23.7], [5.79, 9.228, 20.018], [3.995, 7.492, 21.885], [0.494, 7.492, 21.883], [9.245, 8.608, 22.167], [9.813, 1.223, 19.825], [8.972, 10.124, 17.842], [2.247, 3.361, 22.186], [9.246, 1.921, 23.708], [7.495, 7.492, 21.884], [7.497, 2.247, 21.892], [10.412, 4.674, 15.667], [7.066, 0.848, 12.941], [10.614, 2.885, 19.114], [5.748, 1.921, 23.709], [2.246, 9.984, 23.635], [5.289, 6.2, 16.356], [9.299, 8.912, 19.999], [3.99, 10.017, 21.682], [5.278, 4.094, 16.473], [2.874, 0.867, 14.108], [0.879, 1.032, 17.722], [4.498, 0.754, 18.279], [9.905, 6.599, 18.426], [5.865, 9.879, 12.803], [0.286, 10.294, 16.301], [1.254, 2.261, 14.277], [6.848, 10.24, 16.364], [5.536, 7.292, 17.74], [5.448, 4.564, 13.474], [0.359, 0.349, 13.143], [2.522, 4.39, 15.264], [9.198, 3.801, 20.107], [7.63, 3.465, 12.54], [9.079, 8.071, 17.57], [9.503, 1.728, 13.092], [1.315, 3.577, 17.5], [3.974, 3.68, 17.839], [3.42, 3.007, 13.21], [9.541, 0.985, 15.626], [9.896, 2.744, 14.653]]}, "run_times": ["melt and quench of 2 cells with the learned potential PET-MAD, 64 runs (166 atoms): 3,460 to 5,289 s each on 4 vCPUs (AMD EPYC).", "r²SCAN relaxation, 128 runs (166 atoms): 103 to 1,461 s each on 16 vCPUs (AMD EPYC, Intel Xeon).", "HSE06 single point, 4 runs (166 atoms): 423 to 511 s each on 16 vCPUs (AMD EPYC)."]}